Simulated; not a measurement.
{"formula": "Yb2BeSi3", "space_group": "Fmmm", "property": "orbital make-up of the electronic states", "method": {"name": "r²SCAN, with Löwdin's projections of the states", "program": "our DFT code", "known_error": "In our tests on 61 crystals, our DFT code and VASP agreed within 0.05 eV on a centre and 1 point on a share nine times in ten, but another choice of orbitals often changes a share by 10 to 60% of itself, and typically moves a centre by 0.1 eV, or by 0.3 for an early metal's d and 0.7 for a metal's p."}, "notes": ["Our DFT code projects the states on free atoms' orbitals, made orthogonal by Löwdin's method, and our own script averages over energy, so counts and shares are approximate.", "A shell's centre is the mean energy of the middle 80% of its filled states, over all its element's atoms, and its marks are the means around their 10% and 90% points. Its count includes its share of the bonds, so a formally empty shell has one too.", "Energies are from the Fermi level, and states are counted down to −12 eV, or −17 for Yb 5d and Si 3p. A shell may have gaps between its marks, so its centre is a mean and needn't be a level. Weight in a distant band can pull a mark far out, and the centre too.", "Densities of states are of both spins, and are converged to about 5%, except beside narrow peaks and in dips. Those at the Fermi level are averaged over about 0.1 eV, so beside a steep edge they take in its tail.", "The rest of the states lies in shells that aren't named, such as most elements' outer s, or in no orbital, as between the atoms. Most metals' empty p shells aren't projected on, so their neighbours' counts and shares take in part of that weight.", "The d shell of Yb is wide enough to take in part of the neighbours' states, so its weight in the filled states and at the Fermi level can be too high.", "These states are calculated without spin–orbit coupling, which would split Yb 4f.", "The remaining notes are on the crystal's structure and ground state.", "r²SCAN binds trivalent Yb too weakly, by about 0.6 eV for each Yb atom beyond its usual error, and divalent YbCl₂ by 0.4, in our tests against measurement. It also puts Yb's filled 4f levels too high, which narrows the gap of a compound of divalent Yb or closes it."], "caution": "The crystal's structure or ground state is in some doubt; see the notes after the results.", "structure": {"cell": {"a": 7.81, "b": 8.162, "c": 13.53}, "sites": [["Yb", "8f", 0.25, 0.25, 0.25], ["Yb", "8h", 0, 0.2439, 0], ["Be", "8i", 0, 0, 0.3333], ["Si", "8i", 0, 0, 0.1721], ["Si", "16n", 0.2396, 0, 0.4139]], "relaxed_in": "r²SCAN", "starting_structure": "a guess, made by putting other elements into another crystal's structure, and relaxing or resizing it with learned potentials"}, "values": {"filled_shells": {"Yb 5d": {"electrons_per_atom": 2.0, "centre_eV": -3.6, "lower_mark_eV": -9.7, "upper_mark_eV": -0.4}, "Yb 4f": {"electrons_per_atom": 13.7, "centre_eV": -0.35, "lower_mark_eV": -0.5, "upper_mark_eV": -0.3}, "Si 3p": {"electrons_per_atom": 2.8, "centre_eV": -3.57, "lower_mark_eV": -7.4, "upper_mark_eV": -1.4}}, "states_at_the_fermi_level_per_eV_per_atom": 0.53, "mean_states_per_eV_per_atom_in_ranges_from_the_fermi_level": {"−1.5 to 0 eV": 3.31, "−0.3 to 0 eV": 3.75, "0 to 0.3 eV": 0.41, "0 to 1.5 eV": 0.31}, "shares_at_the_fermi_level_percent": {"Yb 4f": 51, "Yb 5d": 28, "Si 3p": 13, "the rest": 9}, "states_at_the_fermi_level_per_eV_per_atom_of_its_element": {"Yb 5d": 0.45, "Yb 4f": 0.81, "Si 3p": 0.14}}, "ground_state": {"method": "r²SCAN", "program": "our DFT code", "energy_above_hull_meV_per_atom": 0, "magnetic_order": "none"}, "notes_on_the_results": {"notes": ["Within 1.5 eV of the Fermi level the density of states, per eV and atom and averaged over about 0.1 eV, is highest (18.45) at −0.35 eV. It stays above half of that from −0.47 to −0.23 eV. Within 1.5 eV of the Fermi level it is lowest (0.24) at −1.00 eV.", "The remaining notes are on the crystal's structure and ground state.", "Spin–orbit coupling takes the ground state's density of states at the Fermi level from 0.53 to 1.55 per eV per atom. So large a change may come from a sharp peak, and is then unreliable."]}, "run_times": {"this_property": ["Our DFT code, r²SCAN single point with density of states (12 atoms, 7×7×7 k-mesh, 13×13×13 k-mesh for the density of states): 47 s on 16 vCPUs (Intel Xeon)."]}}